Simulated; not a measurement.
{"formula": "Ni4PdPt3", "space_group": "P4mm", "property": "Bader charges", "method": {"name": "r²SCAN, with Bader's analysis of the density", "program": "our DFT code", "known_error": "In our tests on over 100 crystals, our DFT code's and VASP's mean charges of an element differed by 0.01 e in the median, and by about 0.3 e at most, in perchlorates, where our DFT code's match a calculation with all the electrons."}, "notes": ["Sites are numbered by element in the order of the structure's list, and are given only where an element's atoms differ by 0.05 e or more.", "A Bader charge is not an oxidation state: in a salt it's usually smaller, and in an alloy it also counts how the atoms share the space.", "Our own script averages the atoms' charges, and gives any maximum of the density on a bond between two like atoms of a non-metal or metalloid to those atoms.", "Electrons between the atoms, as in an electride, count as an atom's unless the density has a maximum there.", "The values leave out spin–orbit coupling.", "The remaining notes are on the crystal's structure and ground state.", "r²SCAN can give a metal moments that are too large, or that the real one lacks, and can choose the wrong order."], "structure": {"cell": {"a": 2.707, "c": 14.228}, "sites": [["Ni", "1a", 0, 0, 0], ["Ni", "1a", 0, 0, 0.2519], ["Ni", "1a", 0, 0, 0.5039], ["Ni", "1b", 0.5, 0.5, 0.6069], ["Pd", "1a", 0, 0, 0.7307], ["Pt", "1b", 0.5, 0.5, 0.1259], ["Pt", "1b", 0.5, 0.5, 0.3775], ["Pt", "1b", 0.5, 0.5, 0.8767]], "relaxed_in": "r²SCAN", "starting_structure": "a calculated one, made by putting other elements into a structure from the Materials Project or the Crystallography Open Database and relaxing it with the learned potential PET-OMat"}, "values": {"mean_charges_e": {"Ni": 0.32, "Pd": -0.09, "Pt": -0.39}, "charges_of_unlike_sites_e": {"Ni1": 0.47, "Ni2": 0.43, "Ni3": 0.21, "Ni4": 0.16, "Pt1": -0.44, "Pt2": -0.43, "Pt3": -0.31}, "mean_basin_volumes_Å3": {"Ni": 10.2, "Pd": 14.5, "Pt": 16.3}}, "ground_state": {"method": "r²SCAN", "program": "our DFT code", "energy_above_hull_meV_per_atom": 24, "magnetic_order": "ferromagnetic"}, "run_times": {"this_property": ["Our DFT code, r²SCAN single point with Bader charges (8 atoms, 900 k-points, spin-polarised): 2.7 min on 4 vCPUs (AMD EPYC)."]}}